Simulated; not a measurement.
{"formula": "CaAu5", "space_group": "F-43m", "property": "surface energy and work function", "of": {"face": "(1 0 0)", "terminations": ["Au, with 2 Au at 0.98 Å beneath it as cut", "2 Au, with Ca at 0.97 Å beneath it as cut"]}, "method": {"name": "r²SCAN on a slab", "program": "our DFT code", "known_error": "In our r²SCAN tests, work functions were 0.2 eV too low on average and up to 0.7 (37 faces of 16 crystals), and five elements' mean surface energies within 21% of measurement; compounds' are untested."}, "notes": ["The surface stress is rough: in our test on one face of a metal, it went from 0.8 to 1.9 N/m with the mesh and the thickness.", "The cut breaks 32.9 Au–Au (2.76 to 3.23 Å) and 19.8 Ca–Au (3.23 to 3.37 Å) bonds per nm², for the two new faces together.", "The slab's two sides differ, so its energy and stress are their means, and any pair of numbers is in the order of the terminations.", "The slab is bare and stoichiometric. A learned potential (PET-OMat) chose its cut and starting positions, from which r²SCAN relaxed it, with its middle held. A reconstruction may have been missed, and no other thickness was tried.", "The values leave out spin–orbit coupling."], "caution": "The crystal's structure or ground state is in some doubt; see the notes after the results.", "structure": {"cell": {"a": 7.794}, "sites": [["Ca", "4a", 0, 0, 0], ["Au", "4c", 0.25, 0.25, 0.25], ["Au", "16e", 0.6247, 0.6247, 0.6247]], "relaxed_in": "r²SCAN", "starting_structure": "a calculated one from the Materials Project", "slab": {"atoms": 24, "thickness_A": 15.6, "surface_cell": {"a": 5.51, "b": 5.51, "gamma": 90.0}}}, "values": {"mean_surface_energy_J_per_m2": 0.89, "work_function_eV": [4.85, 4.56], "mean_tensile_surface_stress_averaged_over_directions_N_per_m": 1.4, "outer_atoms_move_out_from_slab_middle_A": [{"Au": -0.46}, {"Au": 0.01}]}, "ground_state": {"method": "r²SCAN", "program": "our DFT code", "energy_above_hull_meV_per_atom": 1, "magnetic_order": "none"}, "notes_on_the_results": {"notes": ["Another cut of this face gives 0.86 J/m².", "The remaining notes are on the crystal's structure and ground state.", "Only estimates put some other structures of this formula higher, so one may still be lower. They rest partly on a stored DFT result in VASP's r²SCAN+rVV10, shifted by a fit to the scale of our DFT code's r²SCAN, and partly on a structure that a learned potential relaxed, and DFT didn't."]}, "run_times": {"this_property": ["The learned potential PET-OMat, first guess at the structure, which DFT may not use (6 atoms): 9 s on 4 vCPUs (AMD EPYC).", "The learned potential PET-OMat, screening and relaxations of candidate slabs, 3 runs (at most 112 atoms): from 32 s (1 face) to 2.9 min (7 faces) on 16 vCPUs, summing to 4.8 min.", "Our DFT code, r²SCAN relaxation in a fixed cell, 6 runs (cell with vacuum): from 21 s (18 atoms, 49 k-points, 4 steps) to 2.6 min (30 atoms, 35 k-points, 6 steps) on 16 vCPUs (AMD EPYC), summing to 7.4 min.", "Our DFT code, r²SCAN single point, 8 runs: from 20 s (18 atoms, 100 k-points, cell with vacuum) to 2.7 min (30 atoms, 70 k-points, cell with vacuum) on 16 vCPUs, summing to 11 min.", "Our DFT code, r²SCAN single point, 3 runs (6 atoms): from 69 s (1,500 k-points) to 2.1 min (1,680 k-points) on 4 vCPUs (AMD EPYC), summing to 4.5 min.", "Together these used 6.6 vCPU-hours.", "These runs were for 6 cuts of its faces together."]}}